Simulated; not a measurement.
{"material": "amorphous SiO₂/largely crystalline HfO₂ with an oxide layer of 50% Ba and 50% P", "family": "dipole layers between amorphous silica and largely crystalline hafnia", "design": {"dopant": "P", "codopant": "Ba", "share": 50}, "added_cations_1e14_per_cm2": {"Ba": 3.63, "P": 3.63}, "method": "Learned potentials made this structure. NEP89 quenched the two films, and PET-MAD relaxed them, and then, with every mass set to 25 u, melted the middle of the stack at 5000 K, held it at 3200 K for 4.5 ps, cooled it to 1400 K in 9 ps and then to 100 K, and relaxed it. r²SCAN at 500 eV (PAW, Γ point, dipole correction) then relaxed it for up to 12 steps, towards 0.12 eV/Å. Atoms tagged 0 stayed where the potentials put them, and those tagged 2 moved as one body. The undoped stacks' and crystalline oxides' values were calculated beforehand in the DFT code, with the same PAW files. A threshold shift is the vacuum step of a blank, which is the same stack with a layer of HfO₂, less this stack's. In trials with P alone, no chain of bonds joined the silica to the hafnia in 3 of 16 cells. The shift of such a cell is that of two separate faces with the oxide between them, and not of a bonded gate stack.", "check_against_measurements": "This method missed its check: for six elements, differences between mean shifts were 0.32 V off, where 0.25 was allowed and predicting no change gives 0.44. That supports a large change's direction, and not its size. The other quantities are unchecked. No measured shift was compared for Ba. No measured shift was compared for P.", "limits": "There is no silicon channel, gate metal or fixed charge, and the layer was put at the interface by hand. The potentials have no explicit long-range electrostatics. PET-MAD's energies favour large dipoles more than r²SCAN's do, so it probably exaggerates differences between layers. The slab's free faces can set its gap. The melt's height is fixed by an assumed volume for each oxide, which the added thickness mostly repeats.", "note": "This is one small glass. Its step scatters from glass to glass by 0.6 to 1.2 V, depending on the layer, so only the mean of many is a prediction. A state's shares are as the DFT code divides it among the atoms, and another division would give other shares.", "zero_of_the_shifts": "The blank only adds HfO₂ to HfO₂, which should shift nothing, yet its vacuum step lies 0.26 ± 0.05 V from that of the stack with no layer, for an unknown cause. So the zero of these shifts is unsure by about that much, and those from the blank were mostly more negative than the measured ones.", "threshold_shift_of_all_cells_V": {"mean": -0.84, "standard_error": 0.082, "cells": 128, "mean_from_the_stack_with_no_layer": -0.575}, "r2SCAN": {"vacuum_step_hafnia_less_silica_eV": -1.059, "slab_gap_eV": 4.235, "highest_filled_state_shares": {"O": 0.95, "Si": 0.04, "Hf": 0.0, "Ba": 0.01, "P": 0.0}, "lowest_empty_state_shares": {"O": 0.4, "Si": 0.0, "Hf": 0.6, "Ba": 0.0, "P": 0.0}, "threshold_shift_V": -0.837, "largest_force_left_eV_per_angstrom": 0.644, "dopants": {"Ba": {"effective_coordination_number": 5.32, "oxygen_bond_angstrom": 2.679, "share_of_its_oxygens_on_Si": 0.25, "share_of_its_oxygens_on_Hf": 0.45}, "P": {"effective_coordination_number": 3.9, "oxygen_bond_angstrom": 1.536, "share_of_its_oxygens_on_Si": 0.0, "share_of_its_oxygens_on_Hf": 0.53}}, "Si_O_Si_bridges": 45, "oxygens_on_one_Si": 6, "O_O_bonds": 0}, "structure_from_the_learned_potentials": {"cell_angstrom": [10.5, 10.5, 30.0], "elements": "O O O O Si Si O Si Si Si Si O O Si O O O O Si O O O Si O O O Si Si O Si Si Si Si O O O O Si O O O Si O Si O O O O Si O O O O O O Si Si O Si O O O O O Si O O O O Si O O Hf O O O O O O O O O O O O O O Hf O Hf O Hf O O Hf O O O O O Hf Hf O Hf O O O O O Hf O Hf Hf Hf O Hf O Hf O Hf O O O O O O Hf Hf Hf O Hf O O O Hf Hf Hf O O O O Hf Hf O O O Ba P O O Ba P O Ba O O O O P O Ba P O O O O", "tags": "1110011010111111010010010010010001010111011110111000001101001110101001011121111211222112221122121211212122222221122212121212111222121121211211121111111111111111111111", "positions_angstrom": [[1.045, 3.618, 10.657], [3.086, 5.953, 17.332], [0.691, 5.003, 12.86], [1.158, 9.436, 7.262], [10.282, 9.322, 8.068], [6.489, 5.556, 12.56], [3.398, 0.377, 12.597], [3.871, 9.848, 6.576], [0.543, 3.48, 12.18], [7.702, 5.45, 6.527], [3.684, 0.282, 9.45], [4.048, 6.85, 10.711], [1.079, 6.239, 10.551], [7.069, 9.47, 20.157], [4.415, 8.425, 12.758], [9.493, 3.165, 12.518], [6.388, 6.367, 6.328], [0.768, 10.251, 12.028], [8.786, 3.986, 8.921], [4.925, 8.612, 6.406], [10.194, 4.744, 8.872], [4.45, 1.598, 8.898], [5.206, 7.167, 7.089], [8.703, 9.634, 11.848], [5.641, 7.363, 8.654], [8.546, 9.056, 5.488], [3.95, 6.95, 12.328], [4.771, 2.083, 7.384], [7.656, 3.997, 5.793], [1.042, 4.899, 9.671], [1.164, 9.407, 5.65], [3.706, 4.853, 7.984], [9.131, 0.048, 5.891], [4.86, 4.92, 9.147], [3.899, 6.18, 7.049], [8.202, 3.634, 10.327], [9.299, 10.493, 7.521], [8.02, 3.064, 11.814], [6.079, 10.272, 12.603], [4.873, 5.77, 12.956], [9.624, 7.906, 7.607], [10.192, 9.215, 11.341], [2.409, 6.845, 12.817], [7.648, 0.188, 12.597], [4.568, 9.922, 10.497], [0.422, 7.996, 5.242], [2.36, 0.822, 10.267], [6.53, 6.083, 10.972], [5.344, 6.31, 9.871], [3.931, 3.467, 7.152], [6.352, 2.299, 7.252], [4.395, 0.877, 6.341], [0.125, 0.099, 5.184], [2.744, 9.601, 5.391], [5.984, 6.435, 17.559], [2.008, 0.818, 11.874], [9.46, 7.758, 5.972], [0.003, 7.794, 12.169], [7.792, 2.586, 6.598], [8.871, 6.288, 5.752], [6.838, 3.912, 12.516], [7.669, 1.519, 11.673], [7.368, 6.123, 13.725], [8.246, 1.367, 5.609], [4.611, 9.884, 12.117], [8.867, 2.793, 7.81], [3.15, 2.946, 14.986], [2.251, 5.004, 8.683], [7.91, 5.144, 8.133], [1.001, 6.486, 12.13], [3.472, 9.816, 8.164], [10.375, 9.265, 9.72], [2.174, 2.463, 19.479], [3.535, 0.719, 19.225], [1.54, 9.526, 24.813], [5.848, 9.386, 21.242], [0.576, 6.055, 17.685], [6.144, 4.197, 19.111], [5.711, 6.19, 20.594], [6.783, 6.028, 24.815], [3.248, 9.549, 21.143], [0.45, 6.205, 20.488], [1.855, 7.776, 22.996], [9.598, 9.531, 24.763], [9.595, 6.035, 24.77], [6.654, 0.401, 19.427], [0.619, 2.515, 21.048], [5.636, 0.778, 24.384], [4.385, 4.285, 22.803], [8.227, 6.032, 23.294], [5.097, 8.597, 18.986], [4.402, 7.758, 20.715], [4.385, 0.778, 22.798], [7.111, 4.28, 23.0], [7.249, 5.95, 19.214], [7.11, 0.78, 23.0], [3.414, 4.168, 19.266], [4.341, 6.038, 24.761], [3.232, 5.965, 21.124], [8.577, 4.264, 19.269], [5.639, 4.28, 24.387], [4.79, 0.713, 20.755], [7.109, 7.78, 23.002], [4.742, 4.299, 20.686], [1.858, 0.778, 22.996], [9.637, 0.78, 22.809], [9.597, 2.53, 24.764], [6.784, 9.53, 24.816], [1.856, 4.282, 22.99], [2.973, 9.528, 23.28], [4.342, 9.531, 24.753], [10.064, 0.86, 20.698], [2.128, 9.679, 19.388], [0.393, 0.778, 24.39], [9.636, 4.282, 22.811], [5.635, 7.779, 24.388], [0.511, 9.413, 20.74], [0.393, 4.279, 24.391], [8.486, 6.074, 21.087], [0.39, 7.777, 24.394], [7.678, 8.076, 19.568], [1.539, 6.025, 24.814], [8.46, 9.767, 21.075], [1.54, 2.532, 24.807], [8.528, 2.462, 21.162], [3.33, 2.453, 21.174], [7.349, 2.584, 19.473], [2.976, 6.03, 23.282], [8.225, 9.53, 23.292], [4.342, 2.53, 24.752], [9.994, 4.317, 20.66], [6.784, 2.529, 24.811], [7.689, 2.332, 17.291], [0.995, 0.806, 19.174], [8.227, 2.529, 23.29], [9.678, 7.816, 20.584], [2.974, 2.531, 23.278], [0.897, 4.025, 19.158], [5.812, 2.46, 20.846], [9.638, 7.777, 22.81], [2.815, 7.68, 19.27], [2.075, 5.726, 19.144], [4.327, 7.45, 17.532], [4.385, 7.778, 22.8], [9.158, 1.518, 18.934], [8.982, 0.206, 16.831], [1.202, 4.39, 15.823], [9.106, 1.627, 17.346], [4.342, 8.784, 15.943], [10.15, 2.47, 16.683], [10.19, 9.672, 14.785], [3.084, 9.722, 15.964], [10.047, 7.553, 16.024], [6.827, 4.686, 15.846], [2.206, 9.598, 14.785], [2.397, 9.415, 17.303], [5.106, 2.579, 16.556], [10.182, 8.161, 18.554], [9.963, 7.08, 17.448], [1.444, 2.183, 12.614], [6.44, 0.183, 16.204], [3.653, 2.297, 16.239], [2.619, 2.477, 17.351], [3.77, 0.649, 16.007], [8.607, 6.377, 17.669], [8.034, 0.382, 14.116]]}, "structure_after_r2SCAN": {"cell_angstrom": [10.5, 10.5, 30.0], "elements": "O O O O Si Si O Si Si Si Si O O Si O O O O Si O O O Si O O O Si Si O Si Si Si Si O O O O Si O O O Si O Si O O O O Si O O O O O O Si Si O Si O O O O O Si O O O O Si O O Hf O O O O O O O O O O O O O O Hf O Hf O Hf O O Hf O O O O O Hf Hf O Hf O O O O O Hf O Hf Hf Hf O Hf O Hf O Hf O O O O O O Hf Hf Hf O Hf O O O Hf Hf Hf O O O O Hf Hf O O O Ba P O O Ba P O Ba O O O O P O Ba P O O O O", "tags": "1110011010111111010010010010010001010111011110111000001101001110101001011121111211222112221122121211212122222221122212121212111222121121211211121111111111111111111111", "positions_angstrom": [[1.07, 3.618, 10.686], [4.22, 6.847, 17.389], [0.623, 5.018, 12.857], [1.158, 9.436, 7.262], [10.282, 9.322, 8.068], [6.542, 5.655, 12.55], [3.529, 0.506, 12.534], [3.871, 9.848, 6.576], [0.557, 3.484, 12.208], [7.702, 5.45, 6.527], [3.716, 0.273, 9.447], [4.033, 6.841, 10.71], [1.09, 6.225, 10.557], [7.773, 10.452, 20.112], [4.302, 8.477, 12.736], [9.528, 3.053, 12.514], [6.388, 6.367, 6.328], [0.887, 10.257, 12.036], [8.786, 3.986, 8.921], [4.925, 8.612, 6.406], [10.206, 4.718, 8.874], [4.45, 1.598, 8.898], [5.206, 7.167, 7.089], [8.795, 9.755, 11.822], [5.641, 7.363, 8.654], [8.546, 9.056, 5.488], [3.941, 6.97, 12.324], [4.771, 2.083, 7.384], [7.656, 3.997, 5.793], [1.048, 4.887, 9.68], [1.164, 9.407, 5.65], [3.706, 4.853, 7.984], [9.131, 0.048, 5.891], [4.859, 4.926, 9.145], [3.899, 6.18, 7.049], [8.248, 3.636, 10.345], [9.299, 10.493, 7.521], [8.023, 3.081, 11.837], [6.178, 10.148, 12.607], [4.926, 5.856, 12.971], [9.624, 7.906, 7.607], [10.257, 9.249, 11.36], [2.413, 6.764, 12.845], [7.697, 0.212, 12.623], [4.618, 9.924, 10.484], [0.422, 7.996, 5.242], [2.387, 0.835, 10.239], [6.537, 6.129, 10.949], [5.336, 6.319, 9.871], [3.931, 3.467, 7.152], [6.352, 2.299, 7.252], [4.395, 0.877, 6.341], [0.125, 0.099, 5.184], [2.744, 9.601, 5.391], [6.978, 7.539, 17.507], [2.098, 0.851, 11.847], [9.46, 7.758, 5.972], [0.04, 7.816, 12.146], [7.792, 2.586, 6.598], [8.871, 6.288, 5.752], [6.926, 4.03, 12.533], [7.556, 1.566, 11.71], [7.4, 6.321, 13.674], [8.246, 1.367, 5.609], [4.682, 9.91, 12.109], [8.867, 2.793, 7.81], [3.701, 3.974, 15.042], [2.251, 5.004, 8.683], [7.91, 5.144, 8.133], [0.991, 6.49, 12.13], [3.472, 9.816, 8.164], [10.42, 9.289, 9.722], [2.876, 3.432, 19.474], [4.232, 1.702, 19.222], [2.342, 10.52, 24.795], [6.622, 10.402, 21.288], [1.73, 7.419, 17.502], [6.895, 5.217, 19.039], [6.532, 7.192, 20.538], [7.584, 7.022, 24.798], [4.015, 10.51, 21.121], [1.308, 7.232, 20.445], [2.656, 8.77, 22.978], [10.4, 10.525, 24.745], [10.396, 7.029, 24.752], [7.37, 1.428, 19.438], [1.352, 3.584, 20.948], [6.437, 1.772, 24.366], [5.187, 5.28, 22.785], [9.029, 7.026, 23.276], [6.105, 9.67, 19.007], [5.262, 8.796, 20.725], [5.187, 1.772, 22.78], [7.912, 5.274, 22.982], [8.091, 6.952, 19.174], [7.911, 1.774, 22.982], [4.175, 5.079, 19.25], [5.143, 7.032, 24.743], [4.054, 6.962, 21.066], [9.341, 5.23, 19.244], [6.441, 5.274, 24.37], [5.508, 1.727, 20.728], [7.911, 8.774, 22.984], [5.52, 5.304, 20.653], [2.66, 1.772, 22.978], [10.439, 1.774, 22.792], [10.398, 3.524, 24.747], [7.586, 10.524, 24.798], [2.657, 5.276, 22.972], [3.775, 10.522, 23.262], [5.144, 10.525, 24.735], [10.769, 1.863, 20.702], [2.751, 10.603, 19.435], [1.194, 1.772, 24.373], [10.438, 5.276, 22.793], [6.436, 8.773, 24.37], [1.246, 10.428, 20.884], [1.195, 5.273, 24.373], [9.324, 7.037, 21.09], [1.192, 8.771, 24.376], [8.501, 9.066, 19.614], [2.341, 7.019, 24.796], [9.184, 10.806, 21.038], [2.341, 3.526, 24.789], [9.282, 3.437, 21.139], [4.075, 3.414, 21.162], [8.077, 3.588, 19.469], [3.777, 7.024, 23.264], [9.027, 10.524, 23.274], [5.144, 3.525, 24.734], [10.783, 5.379, 20.603], [7.585, 3.524, 24.794], [8.264, 3.294, 17.296], [1.696, 1.768, 19.234], [9.029, 3.524, 23.272], [10.462, 8.807, 20.584], [3.776, 3.525, 23.26], [1.665, 5.113, 18.989], [6.553, 3.489, 20.828], [10.439, 8.771, 22.792], [3.802, 8.695, 19.189], [2.96, 6.732, 19.123], [5.244, 8.474, 17.579], [5.186, 8.772, 22.782], [9.864, 2.496, 18.865], [9.354, 1.054, 16.9], [1.622, 5.234, 16.02], [9.618, 2.487, 17.31], [4.902, 9.716, 15.984], [10.667, 3.142, 16.45], [10.648, 10.901, 14.801], [3.546, 10.53, 15.955], [10.622, 8.841, 16.226], [6.488, 5.465, 15.947], [2.623, 10.081, 14.888], [2.999, 10.481, 17.362], [5.511, 3.219, 16.659], [11.305, 9.382, 18.682], [10.975, 8.312, 17.571], [1.501, 2.193, 12.644], [6.864, 1.044, 16.388], [4.071, 3.079, 16.198], [3.038, 3.268, 17.307], [4.05, 1.53, 15.663], [9.844, 7.482, 18.188], [8.146, 0.515, 14.116]]}, "run_times": ["melt and quench of 2 cells with the learned potential PET-MAD, 64 runs (166 atoms): 2,567 to 7,205 s each on 4 vCPUs (AMD EPYC, Intel Xeon).", "r²SCAN relaxation, 128 runs (166 atoms): 124 to 1,775 s each on 16 vCPUs (AMD EPYC, Intel Xeon).", "HSE06 single point, 4 runs (166 atoms): 391 to 830 s each on 16 vCPUs (AMD EPYC)."]}